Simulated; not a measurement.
{"film": "amorphous InGaZnO₄ of low density (4.75 g/cm³)", "defect": "one added H", "method": "Plane-wave PAW DFT in VASP 6.6.1, with the potentials In_d, Ga_d_GW, Zn, O and H, at 450 eV, in a periodic amorphous cell of about 72 metal atoms, made self-consistent at the one k-point (¼, ¼, ¼). Each run begins with a rough one in PBEsol, which in a charged cell gives a BRMIX warning, as it starts from neutral atoms. Every run is a single point at a structure that r²SCAN relaxed in our DFT code, in a cell that a learned potential had quenched. A defect's structure is a minimum from a search about one site. It needn't be the lowest there, nor its charge the stable one. The cell has one defect for about 100 O, and a uniform background cancels any charge. Its O are matched to the perfect film's by the least movement, which also names any vacant site, and a distance from the defect is from the nearest of that site and its H. r²SCAN and LAK are meta-GGAs, and HSE06 is a screened hybrid. A shift is a core electron's binding energy, as XPS sees it, less its element's mean in the perfect cell. An initial-state shift has no hole, and is that of the depth of r²SCAN's 1s level, for the metals too. A shift with the hole comes from the cost in total energy of taking an electron from one atom's O 1s, In 3d, Ga 2p or Zn 2p shell and out of the cell, while the valence electrons relax, without spin, and the atoms and the other core electrons are held. That cost less the 1s level's depth is set against its mean over eight O, or two atoms of that metal, drawn at random from the perfect cell, and the difference is added to the initial-state shift. A defect's cell is aligned with the perfect one on the levels of the half of the atoms that lie furthest from the defect. The atoms described are any hydroxyl's O, the nearest metal to any H on metal and, where electrons are trapped, the nearby metal or pair of metals whose spheres gain most s electrons in r²SCAN. Beside an H, those must also match the metals that hold the electrons in our DFT code. If that leaves no O or no metal, the most changed one is added, which is that within 4 Å whose 1s level the defect moves most, up or down. In, Ga and Zn count as bonded to O within 2.65, 2.35 and 2.5 Å, and to H within 2.45, 2.2 and 2.25, and H to O within 1.3.", "film's_making": "The film is modelled by 8 cubic, periodic and stoichiometric cells of 168 atoms, with no surface and no hydrogen of their own. A learned potential cooled each from a melt, at 10 K/ps from 1,900 to 700 K, in a swollen box that it then released, which left it less dense, with wider voids. r²SCAN relaxed the cells to zero pressure, though a cube keeps a shear stress of about 1 GPa, and aged them: it put a vacancy (neutral, and +2) or a proton at each O, or a hydride beside each metal atom, relaxed, undid that and relaxed again, and kept any form that was over 0.04 eV lower with no O–O or metal–metal bond. A wider search can still find lower ones. A sputtered or ALD film isn't made so, and its structure may differ.", "known_errors": "An initial-state shift can have the wrong sign beside a defect: in our first 450 or so defects, r²SCAN's hole added 0.4 to 1.0 eV at a hydroxyl, and took 0.3 to 1.0 eV from a metal with trapped electrons, 0.2 ± 0.1 from a hydride's metal and 0.1 ± 0.2 from an O beside a vacancy. Beside a charged defect that was alone, with no free carriers, the shifts would be roughly 0.2 eV higher for each positive charge and lower for each negative one, which can be 100% of them, and that isn't added. The few drawn atoms leave the zero of the shifts with a hole unsure by about 0.04 eV, or 8% of a shift of 0.5 eV. In five defects' cells, a cutoff of 600 eV or four k-points moved r²SCAN's shifts by at most 0.01 eV, or 2% of their mean size. Between gases, such shifts were within about 5% of those of PySCF with all electrons, though each metal had only two or three gases. No larger cell was tried, and no second code has repeated a film.", "lab_check": "Against hydroxyls' measured O 1s shifts in eight crystalline hydroxides and oxyhydroxides, r²SCAN's were 14% (0.16 eV) off on average, mostly too small, which passes our bar of 25%. LAK's and HSE06's were 12% off. In amorphous InGaZnO₄, ZnGa₂O₄ and ZnAl₂O₄, seven separations of O 1s from a metal's line, less the same in that metal's own oxide, were 92% (0.23 eV) off in r²SCAN, which misses that bar, though the sources themselves scatter by 0.1 to 0.3 eV. The shifts of metal–metal bonds in GaSe and InSe had the right sign and were 33% too small, but are too few for a test. No shift at a vacancy or a hydride was checked.", "series": "XPS shifts: added H atoms in amorphous InGaZnO₄ of low density (4.75 g/cm³)", "cell": {"name": "cell 5, site 150", "atoms_with_no_defect": "In24 Ga24 Zn24 O96", "side_Å": 13.77, "film's_density_g/cm³": 4.75}, "charge": "+1", "hydrogen_is": "a hydroxyl", "atoms_within_4_Å_of_the_defect_or_described_below,_by_their_numbers_in_this_cell,_xyz_in_Å": "H 168: 0.00 0.00 0.00; O 165: -0.48 0.61 0.61; O 150: 0.88 -1.32 -0.87; Ga 34: -1.10 -0.56 2.04; Ga 28: 0.47 -0.52 -2.50; Zn 61: 1.03 1.41 2.01; O 86: -0.41 -2.19 1.67; Zn 53: -1.63 2.37 -0.01; O 135: 1.25 1.13 -2.42; O 78: -1.30 -0.52 -2.83; In 23: 0.46 -3.16 0.05; O 121: -0.02 0.36 3.25; O 124: 2.76 0.55 2.06; O 81: -0.09 3.49 -0.97; In 17: 2.93 -1.78 -1.36; O 76: -3.00 1.83 -1.23; O 123: 2.86 2.45 -0.34; Ga 45: -2.44 0.98 -2.73; Ga 27: 3.68 0.93 0.51; O 73: -2.06 2.68 1.84; Zn 57: 0.20 2.66 -2.82; O 97: 0.93 3.35 1.74; O 140: -2.80 -0.84 2.65; O 158: 3.86 -0.03 -1.00; Ga 44: 1.50 3.70 0.02", "about_this_form": ["The perfect film here is a lower form of the cell, to which the search for this defect led, though the drawn atoms are the first form's."], "atoms": [{"line": "O 1s of atom 165", "is": "a hydroxyl's O", "neighbours_(and_how_many_O_each_metal_has)": "Ga at 1.94 Å (4 O), Zn at 2.19 Å (4 O), Zn at 2.21 Å (4 O); H at 0.989 Å", "from_the_defect_Å": 0.99, "in_the_perfect_film": "Ga at 1.85 Å (4 O), Zn at 1.94 Å (4 O), Zn at 2.00 Å (4 O)", "moved_from_there_Å": 0.08, "initial-state_shift_in_r²SCAN_eV": 1.18, "of_which_the_change_from_the_perfect_film_eV": 1.69, "shift_with_the_hole_eV": {"r²SCAN": 1.67, "LAK": 1.79, "HSE06": 1.7}}, {"line": "Ga 2p of atom 34", "is": "the most changed metal within 4 Å", "neighbours": "O at 1.81, 1.83, 1.86 and 1.94 Å; nearest metal Zn at 2.90 Å", "from_the_defect_Å": 2.38, "in_the_perfect_film": "O at 1.82, 1.85, 1.86 and 1.90 Å; nearest metal Zn at 2.75 Å", "moved_from_there_Å": 0.16, "initial-state_shift_in_r²SCAN_eV": 0.33, "of_which_the_change_from_the_perfect_film_eV": 0.54, "shift_with_the_hole_eV": {"r²SCAN": 0.38, "LAK": 0.38, "HSE06": 0.4}}], "other_atoms_within_4_Å": {"columns": "the atom (and its neighbours), its distance from the defect in Å, its initial-state shift in r²SCAN, and the change in that from the perfect film, in eV", "rows": ["O 150 (In2Ga) 1.81 0.15 0.35", "Ga 28 (4 O) 2.59 0.01 0.18", "Zn 61 (4 O) 2.66 0.65 0.50", "O 86 (In2Ga) 2.79 -0.01 0.19", "Zn 53 (4 O) 2.88 0.23 0.46", "O 135 (GaZn2) 2.95 -0.08 0.07", "O 78 (Ga2Zn) 3.16 0.31 0.11", "In 23 (5 O) 3.20 0.01 0.17", "O 121 (GaZn3) 3.27 0.34 0.44", "O 124 (InGaZn) 3.49 0.47 0.13", "O 81 (Ga2Zn2) 3.62 1.02 0.27", "In 17 (5 O) 3.69 0.25 0.14", "O 76 (GaZn2) 3.72 0.13 0.10", "O 123 (Ga2Zn2) 3.78 0.69 0.04", "Ga 45 (4 O) 3.79 -0.16 0.05", "Ga 27 (4 O) 3.83 0.22 0.04", "O 73 (GaZn2) 3.84 -0.10 0.26", "Zn 57 (4 O) 3.88 -0.41 0.10", "O 97 (Ga2Zn) 3.89 0.88 0.23", "O 140 (Ga3) 3.94 0.34 0.18", "O 158 (InGaZn) 3.99 0.44 0.02", "Ga 44 (4 O) 3.99 0.83 0.13"]}, "initial-state_shifts_in_r²SCAN_of_the_cell's_95_O_other_than_a_hydroxyl's": {"mean_change_from_the_perfect_film_of_the_13_within_4_Å_eV": 0.18, "greatest_eV": {"here": 1.02, "at_the_same_sites_in_the_perfect_film": 0.96}, "number_over_+0.8_eV": {"here": 4, "at_the_same_sites_in_the_perfect_film": 1}}, "rough_addition_to_the_shifts_beside_the_defect_if_it_were_alone,_with_no_background_or_free_carriers,_as_a_point_charge_in_the_film's_calculated_static_permittivity_eV": 0.31, "mean_seconds_for_one_hole_on_16_vCPUs,_with_the_last_two_starting_from_r²SCAN's_orbitals": {"the start in PBEsol": 286, "r²SCAN": 446, "LAK": 524, "HSE06": 2620}, "run_times": ["r²SCAN ground state, with core levels and field gradients, in VASP, 2 runs (168 to 169 atoms): 750 to 872 s each on 16 vCPUs (AMD EPYC).", "single points with a core hole in r²SCAN, then LAK, then HSE06, in VASP, 2 runs (169 atoms): 3,515 to 4,239 s each on 16 vCPUs (AMD EPYC, Intel Xeon).", "LAK ground state, with core levels and field gradients, in VASP (169 atoms): 1,114 s on 16 vCPUs (AMD EPYC).", "HSE06 ground state, with core levels and field gradients, in VASP (169 atoms): 3,730 s on 16 vCPUs (AMD EPYC)."]}